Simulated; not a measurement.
{"material": "I4/mcm CoSn₂(110) on P6/mmm SrPd₅(10-10)", "family": "joints between two conductors", "design": {"substrate": "SrPd5", "film": "CoSn2", "fit": 1}, "method": "One abrupt interface between two stoichiometric slabs in vacuum, at 0 K, with the film strained to the substrate. Indices are on the axes of each space group's standard setting. Each crystal was relaxed beforehand in r²SCAN+rVV10 in VASP. The learned potential PET-MAD ranked its faces and endings, and with D3 chose the arrangement, and but for magnetic metals and some other magnets set the film's thinning and inner displacements and each slab's far face, which DFT holds as they are. r²SCAN+rVV10 in our DFT code (PAW, 480 eV, dipole correction) relaxed up to 6 Å on each side of the interface, and the same atoms of each slab alone, for up to three pairs of endings. The values are those of the pair with the highest work of separation less the cost of its two cuts, which is the potential's less what the bare slabs gain in DFT.", "check_against_measurements": {"summary": "The works were compared with published values for 30 pairs. The 6 pairs of solid elements, whose values rest on estimated surface energies, were 0.27 J/m² off (root mean square), but the 24 of a metal on a carbide, nitride or boride, mostly measured as liquid drops and then raised by 28% (the median by which the solid metals' calculated surface energies exceed their liquids' measured surface tensions), were 1.3 J/m² too high on average, and their differences hardly beat predicting none (1.15 against 1.26 J/m²). The work functions of 41 faces, nearly all of elements, were 0.31 eV off, and 0.11 eV too low on average. Works between other compounds, and the distance, are unchecked. About a fifth of the library was added after this comparison: most of its magnets, ordered alloys and semimetals, every crystal of over 24 atoms, and those with Pr, Nd or a noble gas.", "properties": {"work of separation": {"bar": "missed, with an error in a change of 1.18 J/m², against a bar of 0.45 and 1.44 for predicting no change", "least_change_taken_as_resolved": "1.45 J/m²"}, "contact potential": {"bar": "missed, with an error in a change of 0.41 eV, against a bar of 0.30 and 0.82 for predicting no change", "least_change_taken_as_resolved": "0.45 eV"}}}, "warnings": ["Nothing tests how far the two crystals would react in time, or whether this interface could be grown. Other faces, endings or oxygen contents can give very different values."], "caution": "Some of these results are doubtful; see the notes after them.", "substrate": {"formula": "SrPd5", "space_group": "P6/mmm", "lattice_lengths_A": [5.387, 5.387, 4.39], "face": "(10-10)", "cells_in_the_ending": 1, "outer_planes_before_relaxing": "Pd, Pd₂ at 0.8 Å, Pd at 1.6 Å", "on_the_relaxed_bare_face": "each element's outermost atom lies at a depth of 0.0 Å for Pd and 2.9 Å for Sr", "bare_work_function_eV": 5.35}, "film": {"formula": "CoSn2", "space_group": "I4/mcm", "lattice_lengths_A": [6.29, 6.29, 5.416], "face": "(110)", "cells_in_the_ending": 1, "outer_planes_before_relaxing": "Sn, Sn at 1.5 Å, Co₂ at 2.2 Å, Sn at 3.0 Å (the cut goes through a plane of Sn₂, and leaves it partly filled, with Sn)", "on_the_relaxed_bare_face": "each element's outermost atom lies at a depth of 0.0 Å for Sn and 2.7 Å for Co", "note": "The lattice lengths are the unstrained crystal's, and the bare levels the strained film's.", "bare_work_function_eV": 4.37}, "fit": "2 cells of CoSn₂(110) on 2 of SrPd₅(10-10), with [001] along [1-210], in 47.3 Å² and 72 atoms; the film is strained by −0.5% and −1.3% in the plane and +0.6% along its normal", "values": {"work_of_separation_J_per_m2": 3.44, "shortest_distance_across_A": 2.52, "contact_potential_eV": -0.98}, "standard_errors": {}, "definitions": {"work_of_separation_J_per_m2": "The energy to part the interface into two relaxed slabs, with the film still strained.", "shortest_distance_across_A": "The shortest distance between an atom of the substrate and one of the film.", "contact_potential_eV": "The film's work function less the substrate's, on the bare faces that join."}, "search": ["the learned potential PET-MAD, with D3's dispersion, relaxed 48 placings of 6 pairs of endings, and has a work of separation of 3.54 J/m² for this one", "SrPd₅ ends, before relaxing and in one cell of its face, in Pd, Pd₂ at 0.8 Å, Pd at 1.6 Å", "CoSn₂ ends, before relaxing and in one cell of its face, in Sn, Sn at 1.5 Å, Co₂ at 2.2 Å, Sn at 3.0 Å (the cut goes through a plane of Sn₂, and leaves it partly filled, with Sn)"], "other_endings": ["in the same DFT with CoSn₂ ending in Sn₂, Sn at 1.5 Å, Co₂ at 2.2 Å, Sn at 3.0 Å, which ranks 0.32 J/m² behind: contact potential −0.91 eV and work of separation 3.13 J/m², with a bare work function of 4.44 eV for CoSn₂ and Sn–Pd nearest across (its joined cell's furthest atom, of Sn, moved 2.19 Å; less sure, for a rearranged joined cell)", "in the same DFT with CoSn₂ ending in Sn, Co₂ at 0.7 Å, Sn at 1.5 Å, Sn₂ at 3.0 Å, which ranks 0.39 J/m² behind: contact potential −0.88 eV and work of separation 3.08 J/m², with a bare work function of 4.47 eV for CoSn₂ and Sn–Pd nearest across (its joined cell's furthest atom, of Sn, moved 0.61 Å)"], "bonding": "shortest distance across 2.52 Å (Sn–Pd, the film's atom first); contacts within 1.17 times their covalent radii and 0.7 Å of both atoms' shortest: Sn–Pd 40.2 per nm² at 2.52–3.23 Å, Co–Pd 8.5 per nm² at 2.53–2.78 Å", "structure": {"cell_A": [[0.0, 5.387, 0.0], [-8.781, 0.0, 0.0], [0.0, 0.0, 40.32]], "symbols": "Sr Pd Pd Pd Pd Pd Sr Pd Pd Pd Pd Pd Sr Pd Pd Pd Pd Pd Sr Pd Pd Pd Pd Pd Sr Pd Pd Pd Pd Pd Sr Pd Pd Pd Pd Pd Sn Sn Co Co Sn Sn Sn Sn Co Co Sn Sn Sn Sn Co Co Sn Sn Sn Sn Co Co Sn Sn Sn Sn Co Co Sn Sn Sn Sn Co Co Sn Sn", "substrate_atoms": 36, "positions_from_the_learned_potential_A": [[-4.39, 2.69, 7.2], [-2.2, 5.39, 7.05], [-4.39, 5.39, 8.6], [-2.19, 1.35, 9.38], [-2.19, 4.04, 9.38], [-4.39, 2.69, 10.19], [-4.39, 0.0, 11.72], [-2.2, 2.69, 11.71], [-4.39, 2.69, 13.25], [-2.2, 4.04, 14.03], [-2.2, 1.35, 14.03], [-4.39, 5.37, 14.82], [-4.42, 2.64, 16.38], [-2.17, 5.38, 16.34], [-4.41, 5.29, 17.71], [-2.22, 1.41, 18.67], [-2.17, 4.02, 18.71], [-4.49, 2.85, 19.94], [-8.78, 2.69, 7.2], [-6.59, 5.39, 7.05], [-8.78, 5.39, 8.6], [-6.58, 1.35, 9.38], [-6.58, 4.04, 9.38], [-8.78, 2.69, 10.19], [-8.78, 0.0, 11.72], [-6.59, 2.69, 11.71], [0.0, 2.69, 13.25], [-6.59, 4.04, 14.03], [-6.59, 1.35, 14.03], [-8.78, 0.02, 14.79], [-8.76, 2.73, 16.32], [-6.62, 0.01, 16.34], [-8.76, 0.08, 17.83], [-6.51, 1.33, 18.84], [-6.64, 4.05, 18.79], [-0.68, 0.02, 20.41], [-4.54, 0.14, 33.27], [-1.8, 0.14, 32.33], [-4.49, 1.48, 30.99], [-4.49, 4.2, 30.98], [-6.7, 0.15, 30.63], [-0.84, 0.15, 28.9], [-3.72, 0.15, 28.93], [-6.67, 0.15, 27.46], [-4.47, 4.19, 26.71], [-4.47, 1.49, 26.71], [-2.28, 0.15, 25.96], [-5.22, 0.16, 24.48], [-8.1, 0.15, 24.51], [-2.24, 0.17, 22.94], [-4.46, 1.51, 22.37], [-4.5, 4.22, 22.36], [-6.88, 0.08, 21.27], [-4.04, 0.17, 20.2], [-0.15, 2.84, 33.27], [-6.19, 2.84, 32.33], [-0.1, 4.18, 30.99], [-0.09, 1.5, 30.98], [-2.31, 2.84, 30.63], [-5.23, 2.84, 28.9], [-8.11, 2.84, 28.93], [-2.28, 2.84, 27.46], [-0.08, 1.49, 26.71], [-0.08, 4.19, 26.71], [-6.67, 2.84, 25.96], [-0.82, 2.83, 24.55], [-3.74, 2.85, 24.51], [-6.65, 2.81, 22.79], [-0.08, 4.12, 22.48], [-0.09, 1.55, 22.38], [-2.32, 2.88, 21.47], [-8.65, 2.65, 19.8]], "relaxed_positions_A": [[-4.39, 2.69, 7.2], [-2.2, 5.39, 7.05], [-4.39, 5.39, 8.6], [-2.19, 1.35, 9.38], [-2.19, 4.04, 9.38], [-4.39, 2.69, 10.19], [-4.39, 0.0, 11.72], [-2.2, 2.69, 11.71], [-4.39, 2.69, 13.25], [-2.2, 4.04, 14.03], [-2.2, 1.35, 14.03], [-4.39, 5.34, 14.79], [-4.4, 2.59, 16.39], [-2.19, 5.38, 16.36], [-4.41, 5.2, 17.71], [-2.19, 1.4, 18.77], [-2.14, 4.05, 18.81], [-4.52, 2.9, 19.96], [-8.78, 2.69, 7.2], [-6.59, 5.39, 7.05], [-8.78, 5.39, 8.6], [-6.58, 1.35, 9.38], [-6.58, 4.04, 9.38], [-8.78, 2.69, 10.19], [-8.78, 0.0, 11.72], [-6.59, 2.69, 11.71], [0.0, 2.69, 13.25], [-6.59, 4.04, 14.03], [-6.59, 1.35, 14.03], [-8.78, 0.04, 14.77], [-8.77, 2.78, 16.32], [-6.6, 0.01, 16.36], [-8.78, 0.16, 17.74], [-6.49, 1.29, 18.89], [-6.7, 4.04, 18.82], [-0.37, -0.03, 20.32], [-4.56, 0.16, 33.33], [-1.82, 0.16, 32.4], [-4.51, 1.5, 31.05], [-4.51, 4.21, 31.05], [-6.72, 0.16, 30.7], [-0.86, 0.16, 28.97], [-3.74, 0.16, 29.0], [-6.69, 0.16, 27.53], [-4.49, 4.2, 26.78], [-4.49, 1.51, 26.78], [-2.3, 0.16, 26.03], [-5.22, 0.18, 24.53], [-8.14, 0.16, 24.57], [-2.26, 0.18, 22.95], [-4.49, 1.52, 22.38], [-4.52, 4.25, 22.39], [-6.79, 0.11, 21.44], [-4.08, 0.21, 20.18], [-0.17, 2.85, 33.33], [-6.21, 2.85, 32.4], [-0.12, 4.19, 31.05], [-0.11, 1.51, 31.05], [-2.33, 2.85, 30.7], [-5.25, 2.85, 28.97], [-8.13, 2.85, 29.0], [-2.3, 2.85, 27.53], [-0.1, 1.51, 26.78], [-0.1, 4.2, 26.78], [-6.69, 2.85, 26.03], [-0.85, 2.83, 24.59], [-3.77, 2.87, 24.55], [-6.67, 2.83, 22.87], [-0.13, 4.14, 22.52], [-0.12, 1.55, 22.4], [-2.33, 2.9, 21.46], [-8.65, 2.61, 19.83]], "largest_force_eV_per_A": 0.032}, "notes_on_the_results": {"warnings": ["The joined cell has rearranged, moving an atom of Pd in SrPd₅ by 2.9 Å, and another search could end elsewhere.", "Alone, the slab of CoSn₂ has rearranged, moving an atom of Sn by 1.7 Å. Its bare levels are that slab's, and the work is measured against it."]}, "run_times": ["structure search with the learned potential PET-MAD and D3 (72 atoms): 178 s on 16 vCPUs (AMD EPYC).", "r²SCAN+rVV10 relaxation of a slab in our DFT code, 7 runs (36 to 72 atoms): 41 to 257 s each on 16 vCPUs (AMD EPYC).", "r²SCAN+rVV10 single point of a slab in our DFT code, 7 runs (36 to 72 atoms): 41 to 228 s each on 16 vCPUs (AMD EPYC, Intel Xeon)."]}